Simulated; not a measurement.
{"formula": "AlSb", "space_group": "F-43m", "property": "the band gap in LAK, TASK, mTASK or HLE17, semilocal stand-ins for a hybrid", "method": {"name": "a meta-GGA made for gaps, starting from the crystal as relaxed in r²SCAN+rVV10", "program": "VASP 6.6.1", "settings": {"functional": "LAK"}, "run_in": "LAK", "in_general": "Each meta-GGA is self-consistent on the ground state's structure and magnetic order, without spin–orbit coupling. In our tests against measured gaps, mean errors for s–p semiconductors and wide-gap insulators were: TASK +0.1 and −0.5 eV, mTASK +0.4 and +0.5, LAK −0.2 and −2.4, HLE17 −0.3 and −1.7, and r²SCAN −0.6 and −2.5. All were low for oxides with empty d shells, and TASK averaged −0.7 in oxides and fluorides. VASP gives the levels, and our own scripts find the band edges. Any check in GPAW calls Libxc through a wrapper of our own for LAK and HLE17, and makes some of its PAW files afresh."}, "values": {"band_gap_in_LAK_in_eV": 1.64, "excess_of_the_least_direct_gap_over_the_band_gap_in_LAK_in_eV": 0.71}, "structure": {"cell": {"a": 6.159}, "sites": [["Al", "4a", 0, 0, 0], ["Sb", "4c", 0.25, 0.25, 0.25]], "relaxed_in": "r²SCAN+rVV10", "starting_structure": "a measured one from the Crystallography Open Database"}, "notes_on_the_results": {"notes": ["Band gap in LAK, by VASP, on the structure that r²SCAN+rVV10 gave: 1.64 eV, indirect, from Γ to a point near k = (0.85, 0, 0). The least direct gap is 2.35 eV, at Γ. Here k is in the reciprocal axes of the conventional cell.", "Band gap in r²SCAN+rVV10 itself, by our DFT code in the ground state: 1.44 eV, indirect, from Γ to a point near k = (0.89, 0, 0)."]}, "run_times": {"this_calculation": ["VASP, LAK ground state and band-edge search (2 atoms, 6×6×6 k-mesh): 41 s on 16 vCPUs (AMD EPYC)."]}}